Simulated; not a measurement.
{"formula": "CuAlS2", "space_group": "I-42d", "property": "relaxed structure and ground state", "method": {"name": "LAK", "program": "VASP 6.6.1", "in_general": "The crystal is relaxed with density functional theory in VASP, a plane-wave PAW code, using LAK, a meta-GGA functional, with spin. DFT starts from a learned potential's guess (PET-MAD or PET-OMat) where that lies near the starting structure, and from the starting structure too where the guess goes far. A few collinear magnetic orders are tried wherever a moment survives, and the relaxation keeps the starting symmetry unless such an order lowers it. All this is at 0 K, for perfectly ordered crystals, without zero-point energy, spin–orbit coupling, a Hubbard U or long-range dispersion forces. VASP gives the energies, forces and stresses, and our own optimiser moves the atoms and the cell, with the stress corrected for the finite cutoff."}, "structure": {"cell": {"a": 5.379, "c": 10.537}, "sites": [["Cu", "4a", 0, 0, 0], ["Al", "4b", 0, 0, 0.5], ["S", "8d", 0.2641, 0.25, 0.125]], "relaxed_in": "LAK", "starting_structure": "a measured one from the Crystallography Open Database", "before_relaxation": {"space_group": "I-42d", "cell": {"a": 5.334, "c": 10.444}, "sites": [["Cu", "4a", 0, 0, 0], ["Al", "4b", 0, 0, 0.5], ["S", "8d", 0.268, 0.25, 0.125]]}}, "values": {"volume_Å3_per_atom": 19.06, "density_g_per_cm3": 3.37, "formation_energy_eV_per_atom": -1.006, "band_gap_eV": 2.5, "least_direct_gap_eV": 2.5, "magnetic_order": "none"}, "measured": ["Measured at an unlisted temperature: a = 5.334 Å and c = 10.444 Å (Brandt et al., Solid State Communications, 1973; COD 9009930). The relaxed volume is 2.6% larger. In the measured cell, the relaxed fractional coordinates put every atom within 0.03 Å of its measured place."], "notes_on_the_results": {"notes": ["Relaxed CuAlS₂: space group I-42d, 8 atoms in the primitive cell, 19.06 Å³ per atom, 3.37 g/cm³", "Neighbours: Cu has 4 S at 2.36 Å [CuS₄ tetrahedron]. Al has 4 S at 2.27 Å [AlS₄ tetrahedron]. S has 2 Al at 2.27 Å and 2 Cu at 2.36 Å. The shortest Cu–Cu distance is 3.76 Å, Cu–Al 3.76 Å and Al–Al 3.76 Å.", "Formation energy: −1.006 eV per atom, from fcc Cu (space group Fm-3m), fcc Al (space group Fm-3m) and orthorhombic S₈ (space group Fddd).", "Magnetism: no moments survive from a start with parallel spins.", "Band gap (LAK): 2.50 eV, direct, at Γ."]}, "run_times": {"this_calculation": ["VASP, LAK single point, 2 runs (8 atoms): 62 s (32 k-points, spin-polarised, light settings) and 69 s (147 k-points) on 4 vCPUs (AMD EPYC).", "The learned potential PET-OMat, finite-difference Hessian to precondition DFT's relaxation (8 atoms): 9 s on 4 vCPUs (AMD EPYC).", "VASP, LAK relaxation (8 atoms, 32 k-points, 4 steps): 2.6 min on 4 vCPUs (AMD EPYC).", "VASP, LAK single point with band energies (8 atoms, 75 k-points, bands at 64 k-points): 2.9 min on 4 vCPUs (AMD EPYC).", "Together these used 31 vCPU-minutes."]}}